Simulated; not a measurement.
{"formula": "CeEuCr2O6", "space_group": "Imm2", "property": "magnetic ordering temperature, exchange couplings and magnons", "method": {"name": "r²SCAN+U (U = 1 eV on Ce, 1 eV on Cr and 5.4 eV on Eu) linear response, with a classical Monte Carlo", "program": "The DFT code and UppASD 6.0.2", "known_error": "Our tests had too few crystals with such spins to give its error."}, "notes": ["These values belong to the calculated collinear order, which may well not be the real one, and another order would have others.", "The spins are turned slightly, with all the electrons free to relax, and the energy is mapped on E = −Σ J e·e over pairs of unit vectors, so a positive J favours parallel spins.", "The response is on a k-mesh of 729 points, with 112 empty bands and a smearing of 0.1 eV.", "The Curie–Weiss temperature is much rougher than an ordering temperature, and can have the wrong sign where couplings compete.", "The remaining notes are on the crystal's structure and ground state.", "r²SCAN can make the volume of a compound of divalent Eu 5% too small. It also binds trivalent Eu too weakly, by about 0.6 eV for each Eu atom beyond its usual error, in our test against measurement.", "r²SCAN+U can choose the wrong magnetic order, or give one to a crystal that really has none."], "caution": "Some of these results are doubtful; see the notes after them.", "values": {"curie_temperature_K": null}, "structure": {"cell": {"a": 5.406, "b": 7.678, "c": 5.493}, "sites": [["Ce", "2a", 0, 0, 0], ["Eu", "2b", 0, 0.5, 0.0221], ["Cr", "4d", 0, 0.2507, 0.5109], ["O", "2a", 0, 0, 0.4178], ["O", "2b", 0, 0.5, 0.5951], ["O", "8e", 0.2476, 0.2004, 0.763]], "relaxed_in": "r²SCAN+U (U = 1 eV on Ce and 1 eV on Cr)", "starting_structure": "a calculated one, made by putting other elements into a structure from the Materials Project or the Crystallography Open Database and relaxing it with the learned potential PET-OMat"}, "ground_state": {"method": "r²SCAN+U", "program": "dft", "energy_above_hull_meV_per_atom": 7, "magnetic_order": "ferrimagnetic", "kind_of_order_is_decided_in_this_method": false}, "notes_on_the_results": {"notes": ["None of the figures below is given as a value, since its Eu has the moment of the trivalent ion, whose real orbital moment cancels its spin, so that the real crystal may lack the model's spins on Eu.", "Because of the f moments of Ce, none of the figures below is given as a value.", "An oxide or a halide without a gap is often a false metal, whose couplings can be far from the real crystal's.", "In this calculation it is a metal. Its spins are Eu 6.83 and Cr 3.50 μB, with what they induce around them. The moment on Ce (0.68 μB) counts as induced, and not as a spin. Spin–orbit coupling is left out, and the functional describes the f moments of Ce badly, so what follows may be far from the truth.", "The chief couplings in meV, each with the first atom's number of such neighbours and how their spins lie: Eu–Cr +0.7 (2 at 3.30 Å, half opposed), +1.5 (2 at 3.32 Å, parallel), +1.0 (2 at 3.32 Å, opposed), +0.6 (2 at 3.40 Å, half opposed); Cr–Cr −12.6 (1 at 3.83 Å, opposed), −10.9 (4 at 3.85 Å, opposed), −5.1 (1 at 3.85 Å, opposed), −0.28 to −0.11 (8 at 5.44 Å, parallel).", "All of one atom's couplings add up to: Eu +4.20, Cr +60.9 meV. In such a sum each counts as positive where it favours this order. The model fades them out between 7 and 14 Å, and each sum is of the faded ones, though the chief couplings are given whole. Pairs that the crystal's symmetry relates have different couplings in this order, which no Heisenberg model on a rigid lattice would give. The couplings are therefore averaged for all but the magnons, and then add up to: Eu +2.65, Cr +60.1 meV. In the model, parallel spins lie 37 meV per spin above this order, with the structure held.", "Cooled in UppASD, the model ends in a spiral or canted state, 0.06 meV per spin below this order. That gain is 0.3% of the cooled state's energy. In that state the Eu–Cr pairs at 3.32 Å that are opposed in this order have a mean cosine of +0.04, and the Eu–Cr pairs at 3.32 Å that are parallel in this order have a mean cosine of +0.04.", "In a classical Monte Carlo (UppASD) the cooled state orders at 163 K, against 232 K in mean field. That state isn't the collinear order that was calculated. The Curie–Weiss temperature is −50 K. In a ferrimagnet the Curie–Weiss temperature describes only the susceptibility far above the transition, and says little about the transition itself.", "The remaining notes are on the crystal's structure and ground state.", "Its Eu has a moment of about 6 μB, which marks it as trivalent, or nearly so. The real trivalent ion has no moment in its ground state, since its orbital moment, which is left out here, cancels its spin. r²SCAN+U also puts its one empty majority-spin 4f level at or just above the Fermi level, which closes any real gap or makes it far too narrow.", "The magnetic order is undecided, since the lowest states are too close to rank with confidence.", "r²SCAN puts europium's filled 4f states too high, which often closes a gap, and then makes its magnetic order unreliable. In that functional the crystal's electrons nearly fill whole bands, so the real one may well be a semiconductor."]}, "run_times": {"this_property": ["r²SCAN+U single point (10 atoms, 5×5×5 k-mesh, spin-polarised, light settings): 3.1 min on 4 vCPUs (AMD EPYC).", "r²SCAN+U single point with exchange couplings (10 atoms, 9×9×9 k-mesh, spin-polarised): 91 min on 16 vCPUs (Intel Xeon).", "UppASD, classical Heisenberg Monte Carlo temperature scan with the model's ground state and spin waves (3 spins and 453 couplings per cell, supercells of some thousands of spins): 30 s on 16 vCPUs (AMD EPYC).", "Together these used 25 vCPU-hours."]}}